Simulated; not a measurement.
{"formula": "Cd2FeGeO4", "space_group": "P1", "property": "electric field gradients and quadrupole couplings", "method": {"name": "r²SCAN+U (U = 2.5 eV on Fe)", "program": "dft", "known_error": "In our tests on 74 crystals, none a known magnet or with a U, 83 quadrupole couplings lay typically 10% from the measured ones, but small ones can be far off, and in four salts with nearly degenerate d orbitals Fe's Mössbauer splittings were mostly 1.6 to 3 times too large."}, "notes": ["The gradients are for atoms at rest. Vzz is the tensor's principal value of largest size. A coupling is the size of eQVzz/h, for the isotope's tabulated quadrupole moment Q (Stone, IAEA, INDC(NDS)-0833, 2021). A site's number counts its element's sites in the structure's order.", "The gradients are those of the magnetic state, whose order, uneven filling of the orbitals or slight distortion can give a site a gradient or an asymmetry that the structure's symmetry forbids. Where it makes a site's atoms differ, the largest is given. An NQR line leaves out the hyperfine field of that order, which would split it.", "The remaining notes are on the crystal's structure and ground state.", "In our tests on oxides, the gap in r²SCAN with a U missed measured ones by 0.5 eV on average, and was about as often too wide as too narrow.", "r²SCAN+U can choose the wrong magnetic order, or give one to a crystal that really has none."], "caution": "Some of these results are doubtful; see the notes after them.", "values": {"sites": {"Cd1": {"Vzz_1e21_V_per_m2": -14.3, "asymmetry": 0.12}, "Cd2": {"Vzz_1e21_V_per_m2": -12.8, "asymmetry": 0.37}, "Fe": {"Vzz_1e21_V_per_m2": 15.4, "asymmetry": 0.33}, "Ge": {"Vzz_1e21_V_per_m2": -3.06, "asymmetry": 0.47, "isotope": "73Ge", "quadrupole_coupling_size_MHz": 14.5, "highest_NQR_line_MHz": 2.37}, "O1": {"Vzz_1e21_V_per_m2": -8.41, "asymmetry": 0.81, "Vzz_axis": "at 89° to its shortest bond (to Ge)", "isotope": "17O", "quadrupole_coupling_size_MHz": 5.2, "highest_NQR_line_MHz": 1.42}, "O2": {"Vzz_1e21_V_per_m2": 7.24, "asymmetry": 0.6, "Vzz_axis": "towards a neighbouring Ge", "isotope": "17O", "quadrupole_coupling_size_MHz": 4.48, "highest_NQR_line_MHz": 1.27}, "O3": {"Vzz_1e21_V_per_m2": 8.01, "asymmetry": 0.47, "Vzz_axis": "towards a neighbouring Ge", "isotope": "17O", "quadrupole_coupling_size_MHz": 4.96, "highest_NQR_line_MHz": 1.43}, "O4": {"Vzz_1e21_V_per_m2": 9.12, "asymmetry": 0.31, "Vzz_axis": "towards a neighbouring Ge", "isotope": "17O", "quadrupole_coupling_size_MHz": 5.64, "highest_NQR_line_MHz": 1.66}}}, "structure": {"cell": {"a": 5.121, "b": 5.21, "c": 5.386, "alpha": 64.24, "beta": 65.43, "gamma": 61.68}, "sites": [["Cd", "1a", 0, 0, 0], ["Cd", "1a", 0.213, 0.2182, 0.2254], ["Fe", "1a", 0.8024, 0.6492, 0.8142], ["Ge", "1a", 0.5069, 0.4673, 0.5311], ["O", "1a", 0.1727, 0.4789, 0.4968], ["O", "1a", 0.4034, 0.6246, 0.8064], ["O", "1a", 0.6597, 0.7136, 0.2064], ["O", "1a", 0.7823, 0.1005, 0.6288]], "relaxed_in": "r²SCAN+U (U = 2.5 eV on Fe)", "starting_structure": "a calculated one from the Alexandria database"}, "ground_state": {"method": "r²SCAN+U", "program": "dft", "energy_above_hull_meV_per_atom": 158, "magnetic_order": "antiferromagnetic"}, "notes_on_the_results": {"notes": ["By Löwdin's projections, O1's p orbital along the axis of Vzz holds 1.85 electrons, and the two across it 1.67 each on average; O3's p orbital along the axis of Vzz holds 1.59 electrons, and the two across it 1.80 each on average; O4's p orbital along the axis of Vzz holds 1.58 electrons, and the two across it 1.81 each on average. These counts move charge from anions to cations, so they compare only between sites with like neighbours, and to about 0.03 electron. In our tests such counts followed large changes of a gradient, but not always those of about 10%.", "Where the asymmetry is near 1, Vzz's sign and axis say little.", "The remaining notes are on the crystal's structure and ground state.", "The electrons with a U may settle in several states, and this is the lowest that a search found in this cell."]}, "run_times": {"this_property": ["r²SCAN+U single point with electric field gradients (16 atoms, 196 k-points, spin-polarised): 69 s on 16 vCPUs (Intel Xeon).", "r²SCAN+U single point (16 atoms, 196 k-points, spin-polarised): 1.9 min on 16 vCPUs (Intel Xeon).", "Together these used 49 vCPU-minutes."]}}